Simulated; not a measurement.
{"formula": "TlAgTe", "space_group": "Pnma", "property": "point defect", "of": {"defect": "Sr on Ag's site"}, "method": {"name": "DD-RSH-CAM supercell at one k-point, with the atoms held where r²SCAN+rVV10 left them after a search in PBEsol, and corrected for its size", "program": "VASP 6.6.1, with our DFT code for the band gap and the permittivities, and pydefect 0.10.1 for the correction", "known_error": "Seventeen donors' levels were 0.19 eV from measured ones on average, but the six deeper than 0.1 eV were 0.4 off and the worst 1.7."}, "notes": ["Charges from +1 to −1 were calculated, in a supercell of 48 atoms whose images lie 11.7 Å apart. There, at one mean-value k-point, away from Γ, VASP relaxed ten defect structures with PBEsol, and then, with r²SCAN+rVV10, the best at each charge that the defect held. A relaxation stops, often at its first step in the second functional, once it is predicted to gain under 4 meV more in the first or 8 meV in the second, and that gain is counted. One that runs out of steps may have up to 50 meV left. The size correction (after Kumagai and Oba) uses a static permittivity of 30 to 44 by axis.", "Only the nearest neighbours are listed, so longer bonds may be left out.", "A shallow level's depth isn't the hybrid's own, since the model takes its mass and permittivity from the study in r²SCAN.", "The remaining notes are on the crystal's structure and ground state.", "r²SCAN+rVV10 puts Cu's and Ag's filled d levels too high, so such a compound's gap is typically 0.6 to 1.1 eV too narrow, and can close.", "With spin–orbit coupling a gap in r²SCAN+rVV10 is usually too narrow, so it needn't be nearer the real one than the gap without."], "caution": "Some of these results are doubtful; see the notes after them.", "structure": {"cell": {"a": 8.696, "b": 4.885, "c": 7.823}, "sites": [["Tl", "4c", 0.0144, 0.25, 0.1761], ["Ag", "4c", 0.335, 0.25, 0.916], ["Te", "4c", 0.1842, 0.25, 0.6013]], "relaxed_in": "r²SCAN+rVV10", "starting_structure": "a measured one from the Crystallography Open Database"}, "values": {"host_band_gap_eV": 1.07, "stable_charges": [1, 0], "transition_levels": [{"charges": "+1/0", "above_valence_band_eV": 1.07, "below_conduction_band_eV": 0.0, "kind": "shallow donor"}]}, "ground_state": {"method": "r²SCAN+rVV10", "program": "our DFT code", "energy_above_hull_meV_per_atom": 0, "magnetic_order": "none"}, "repeats": [{"of": "the study of a defect in DD-RSH-CAM", "report": ["Our DFT code repeated one DD-RSH-CAM run for each charge that counts, on the structure that was picked from VASP's runs, with its own PAW files. Counting from the valence-band top, it has (+1/0) shallow, under 0.01 eV from the conduction-band bottom by a hydrogen-like model (shallow, under 0.01 eV from the conduction-band bottom by a hydrogen-like model). VASP's values are in brackets. Any hydrogen-like estimate comes from our DFT code's own mass. The gap, the step from the supercell's k-point to the true valence-band top and the permittivity weren't repeated. Our DFT code's orbitals weren't examined, so VASP's runs decide which states count. A shallow level is a hydrogen-like estimate, and the search for a deeper state wasn't repeated.", "VASP finds no acceptor level, and the states that our DFT code repeated give none.", "The repeat doesn't remove any doubt that the notes give."], "run_times": {"this_calculation": ["Our DFT code, DD-RSH-CAM single point, 2 runs (48 atoms, 1 k-point): 9.0 min and 10 min (charged cell) on 16 vCPUs (Intel Xeon).", "pydefect, finite-size charge corrections: 2 s on 4 vCPUs (AMD EPYC).", "Our DFT code, r²SCAN+rVV10 single point with band energies (12 atoms, 72 k-points, bands at 26 k-points): 12 s on 16 vCPUs (Intel Xeon).", "Together these used 5.1 vCPU-hours."]}}], "notes_on_the_results": {"notes": ["VASP then ran DD-RSH-CAM on two of the defect's structures and on the perfect cell, with the atoms held. Those are the states that were stable in r²SCAN or might become so, and the hybrid hasn't tested any other charge. The valence-band top is the perfect cell's highest level, moved by r²SCAN's step from its k-point to the true top, and the gap of 1.1 eV is DD-RSH-CAM's by our DFT code. These values leave out spin–orbit coupling, which narrows the ground state's gap by 0.25 eV. DD-RSH-CAM's share of exact exchange falls from 100% at short range to 6% at long range, which is the inverse of the crystal's electronic permittivity, and is half way between at 0.4 Å.", "As the Fermi level rises through the gap, the defect's charge goes from +1 to 0. (+1/0) is shallow: no deeper state of its electron was found, and a hydrogen-like model with a calculated band mass of 0.27 free-electron masses binds it by under 0.01 eV. No negative state was found to be stable in the gap.", "Counting from the valence-band top, the study from r²SCAN+rVV10's energies, in HSE06's gap of 1.1 eV, has (+1/0) shallow, under 0.01 eV from the conduction-band bottom by a hydrogen-like model.", "At a charge of +1, it has 4 Te at 3.06 to 3.13 Å, 4 Tl at 3.51 to 3.72 Å and 1 Ag at 3.57 Å, where Ag had 4 Te at 2.79 to 3.04 Å and 4 Tl at 3.35 to 3.55 Å.", "In DD-RSH-CAM some of the charge is in a band at a charge of 0, so that state is left out.", "At a charge of −1 the extra electrons spread widely from each of the search's usual starting structures that settled in PBEsol, whose conduction band lies too low. So four distorted starting structures were relaxed again at a k-point where that band lies 0.21 eV higher. None gave a settled structure with those electrons localised in the gap. A DX centre isn't ruled out.", "These further numbers aren't settled. A state at a charge of 0 isn't counted, since some of the charge is in a band. If it is counted, then by DD-RSH-CAM's own states, at +1 and 0, (+1/0) lies 0.34 eV inside the conduction band. The energy of so spread an electron depends on the cell. At its one k-point, the perfect crystal's lowest empty level lies 0.66 eV above the conduction-band bottom, and the electron gains up to 0.11 eV by exchange with itself."]}, "run_times": {"this_property": ["Our DFT code, r²SCAN DFPT permittivity and Born charges with their ground state (12 atoms, 72 k-points, 270-point k-mesh for the density and further k-points of its own for the field's response): 2.7 min on 16 vCPUs (AMD EPYC).", "Our DFT code, RPA@r²SCAN dielectric matrix at one q-point with its ground state (12 atoms, 2 k-points, 1,386 empty bands, 150 eV screening cutoff): 65 s on 16 vCPUs (Intel Xeon).", "Our DFT code, DD-RSH-CAM single point, 2 runs (12 atoms, 54 k-points): 2.5 to 3.1 min each on 16 vCPUs (Intel Xeon).", "Our DFT code, DD-RSH-CAM's screened stand-in single point with band energies (12 atoms, 54 k-points, bands at 9 k-points): 3.6 min on 16 vCPUs (AMD EPYC).", "Our DFT code, r²SCAN single point, 2 runs (12 atoms): 9 s (45 k-points) and 13 s (128 k-points) on 4 vCPUs (Intel Xeon 6975P-C).", "Our DFT code, r²SCAN single point with band energies, 5 runs (12 atoms, 72 k-points): from 12 s (bands at 10 k-points) to 38 s (bands at 87 k-points) on 4 vCPUs, summing to 1.9 min.", "Our DFT code, HSE06 single point with band energies (12 atoms, 54 k-points, bands at 8 k-points): 5.2 min on 16 vCPUs (AMD EPYC).", "Our DFT code, HSE06 single point (12 atoms, 54 k-points): 2.1 min on 16 vCPUs (AMD EPYC).", "Our DFT code, r²SCAN single point with band energies (12 atoms, 72 k-points, bands at 4 k-points): 17 s on 4 vCPUs (AMD EPYC).", "Our DFT code, r²SCAN DFPT Γ-point phonons, permittivity and Born charges with their ground state (12 atoms, 72 k-points, 270-point k-mesh for the density and further k-points of its own for the field's response): 3.3 min on 16 vCPUs (AMD EPYC).", "pydefect, finite-size charge corrections, 10 runs: 2 to 3 s each on 4 vCPUs (AMD EPYC), summing to 22 s.", "Its runs, timed or not, include those on the perfect crystal, and the semilocal search for the defect's structures."]}}